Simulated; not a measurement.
{"formula": "TaPdB", "space_group": "Cmcm", "property": "orbital make-up of the electronic states", "method": {"name": "r²SCAN, with Löwdin's projections of the states", "program": "our DFT code", "known_error": "In our tests on 61 crystals, our DFT code and VASP agreed within 0.05 eV on a centre and 1 point on a share nine times in ten, but another choice of orbitals often changes a share by 10 to 60% of itself, and typically moves a centre by 0.1 eV, or by 0.3 for an early metal's d and 0.7 for a metal's p."}, "notes": ["Our DFT code projects the states on free atoms' orbitals, made orthogonal by Löwdin's method, and our own script averages over energy, so counts and shares are approximate.", "A shell's centre is the mean energy of the middle 80% of its filled states, over all its element's atoms, and its marks are the means around their 10% and 90% points. Its count includes its share of the bonds, so a formally empty shell has one too.", "Energies are from the Fermi level, and states are counted down to −12 eV, or −17 for Ta 5d and B 2p. A shell may have gaps between its marks, so its centre is a mean and needn't be a level. Weight in a distant band can pull a mark far out, and the centre too.", "Densities of states are of both spins, and are converged to about 5%, except beside narrow peaks and in dips. Those at the Fermi level are averaged over about 0.1 eV, so beside a steep edge they take in its tail.", "The rest of the states lies in shells that aren't named, such as most elements' outer s, or in no orbital, as between the atoms. Most metals' empty p shells aren't projected on, so their neighbours' counts and shares take in part of that weight.", "These states are calculated without spin–orbit coupling, which would split Ta 5d."], "structure": {"cell": {"a": 3.376, "b": 14.175, "c": 3.1}, "sites": [["Ta", "4c", 0, 0.0901, 0.25], ["Pd", "4c", 0, 0.3031, 0.25], ["B", "4c", 0, 0.4687, 0.25]], "relaxed_in": "r²SCAN", "starting_structure": "a calculated one from the Open Quantum Materials Database"}, "values": {"filled_shells": {"Ta 5d": {"electrons_per_atom": 3.8, "centre_eV": -3.59, "lower_mark_eV": -7.6, "upper_mark_eV": -0.8}, "Pd 4d": {"electrons_per_atom": 9.2, "centre_eV": -3.61, "lower_mark_eV": -5.4, "upper_mark_eV": -1.6}, "B 2p": {"electrons_per_atom": 2.6, "centre_eV": -5.23, "lower_mark_eV": -9.4, "upper_mark_eV": -1.9}}, "states_at_the_fermi_level_per_eV_per_atom": 0.34, "mean_states_per_eV_per_atom_in_ranges_from_the_fermi_level": {"−1.5 to 0 eV": 0.45, "−0.3 to 0 eV": 0.3, "0 to 0.3 eV": 0.37, "0 to 1.5 eV": 0.36}, "shares_at_the_fermi_level_percent": {"Ta 5d": 60, "Pd 4d": 22, "B 2p": 6, "the rest": 12}, "states_at_the_fermi_level_per_eV_per_atom_of_its_element": {"Ta 5d": 0.61, "Pd 4d": 0.23, "B 2p": 0.066}}, "ground_state": {"method": "r²SCAN", "program": "our DFT code", "energy_above_hull_meV_per_atom": 0, "magnetic_order": "none"}, "notes_on_the_results": {"notes": ["Within 1.5 eV of the Fermi level the density of states, per eV and atom and averaged over about 0.1 eV, is highest (0.75) at −1.20 eV. Within 1.5 eV of the Fermi level it is lowest (0.29) at +0.50 eV."]}, "run_times": {"this_property": ["Our DFT code, r²SCAN single point with density of states (6 atoms, 11×11×11 k-mesh, 8,400-point k-mesh for the density of states): 23 s on 16 vCPUs (AMD EPYC)."]}}